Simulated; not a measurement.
{"formula": "Sc2Mg2C", "space_group": "R-3m", "property": "magnetic ground state among collinear orders", "method": {"name": "r²SCAN", "program": "dft", "known_error": "On metals with no moment on V to Ni or in an f shell in our tests, it told rightly whether a magnet has a net moment or is an antiferromagnet in 4 of 7, gave moments to 7 of 18 that have no magnetic order, and made weak magnets' moments several times too large. Its competing phases and elements may have used any of our builds. Put on one zero, their energies agreed within 0.13 meV per atom in nine of ten, but about one magnetic run in fifty ended in another state."}, "notes": ["The moments are spins alone, and a site's is that within a sphere whose radius is about 0.4 of its atom's shortest bond."], "caution": "Some of these results are doubtful; see the notes after them.", "values": {"magnetic_order": "antiferromagnetic", "kind_of_order_is_decided_in_this_method": false, "net_moment_μB_per_formula_unit": 0.0, "site_moments_μB": {"Sc": [0.11, -0.11], "Mg": [0.03, -0.03], "C": [0.03, -0.03]}, "list_of_orders": [{"order": "the ground state's order (spins opposed in all of the Sc–Sc pairs at 8.19 Å)", "energy_meV_per_magnetic_atom": -2.8}, {"order": "parallel spins", "energy_meV_per_magnetic_atom": 0}]}, "structure": {"cell": {"a": 3.304, "c": 31.944}, "sites": [["Sc", "6c", 0, 0, 0.3717], ["Mg", "6c", 0, 0, 0.2075], ["C", "3a", 0, 0, 0]], "relaxed_in": "r²SCAN", "starting_structure": "a calculated one from the Alexandria database"}, "ground_state": {"method": "r²SCAN", "program": "dft", "energy_above_hull_meV_per_atom": 2}, "notes_on_the_results": {"notes": ["By their coarse meshes of k-points, the list's energies can be several meV off.", "The magnetic order is undecided, since the lowest states are too close to rank with confidence. One of them has a net moment of 0.6 μB per formula unit, and the values are for another. Spins are parallel out to 8.01 Å, and opposed in all of the Sc–Sc pairs at 8.20 Å and in none at 8.67 Å. Each spin is spread over several atoms or lies between them. The spin density's absolute value adds up to 0.89 μB per formula unit, and the moments within atomic spheres, without their signs, to 0.31. The state that counts as parallel spins has a net moment of 0.64 μB per formula unit. DFT often gives a metal weak moments that the real one lacks, so this one's may not be real.", "This is the lowest state found from nine collinear starts. The list's distances and energies, per Sc, are from rougher runs with fewer k-points, on the structure relaxed from parallel spins. With the two compared states relaxed and with the full k-points, this state lies 2.3 meV per Sc below parallel spins. Most of the moment lies outside the spheres of the atoms that count as magnetic, so these energies aren't couplings between those atoms' spins. The list leaves out the starts that lost their opposed spins, or that were compared only on other k-points. On the structure relaxed from parallel spins, this order lies 2.2 meV per Sc below them with the full k-points, and 3.4 below them with a finer mesh."]}}